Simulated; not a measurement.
{"formula": "BaSr2Te3", "space_group": "P-3m1", "property": "relaxed structure and formation energy", "method": {"name": "r²SCAN+rVV10", "program": "dft", "known_error": "On compounds with a large volume per atom in our tests, it missed measured formation enthalpies by 0.06 eV per atom and volumes by 1.7% on average. Its competing phases and elements may have used any of our builds. Put on one zero, their energies agreed within 0.13 meV per atom in nine of ten, but about one magnetic run in fifty ended in another state."}, "notes": ["A learned potential took the relaxation's first steps, and DFT finished it. No distortion of lower symmetry was looked for, except any that an order of spins or orbitals brings, so the crystal may be unstable against one.", "The values with spin–orbit coupling rest on a further run, with no atom moved. All the others leave it out.", "The hull is built from a list of measured and predicted phases of these elements, in the same method. Most of those were relaxed by a learned potential and then loosely by DFT, which in a few left the potential's cell as it was.", "A label such as Te1 counts that element's sites, in the structure's order.", "The formation energy is relative to bcc Ba, fcc Sr (ferromagnetic in r²SCAN+rVV10, unlike the real metal; the moments lower that metal by about 8 meV per Sr atom) and trigonal Te.", "Our list of phases has no other structure of this formula, so none was compared.", "The gap in r²SCAN+rVV10 is typically 20 to 30% too narrow, by our tests.", "With spin–orbit coupling a gap in r²SCAN+rVV10 is usually too narrow, so it needn't be nearer the real one than the gap without."], "values": {"formation_energy_eV_per_atom": -2.058, "energy_above_hull_meV_per_atom": 6, "cohesive_energy_eV_per_atom": 4.33, "band_gap_eV": 1.96, "gap_is_direct": false, "least_direct_gap_eV": 2.58, "density_g_per_cm3": 4.93, "volume_Å3_per_atom": 39.01, "magnetic_order": "none", "formation_energy_with_spin_orbit_eV_per_atom": -2.051, "band_gap_with_spin_orbit_eV": 1.7, "least_direct_gap_with_spin_orbit_eV": 2.34, "dimensions_of_bonding": 3, "is_polar": false, "nearest_neighbours_Å": {"Sr–Te": 3.35, "Ba–Te": 3.47}, "neighbours": {"Ba": "6 Te at 3.47 Å [BaTe₆ octahedron]", "Sr": "6 Te at 3.35 Å [SrTe₆ octahedron]", "Te1": "6 Sr at 3.35 Å", "Te2": "3 Sr at 3.35 Å and 3 Ba at 3.47 Å"}, "lowest_mixture_of_other_formulas": [{"formula": "SrTe", "space_group": "Fm-3m", "share_of_atoms": 0.667, "formation_energy_eV_per_atom": -2.04, "structure_is_from": "the Materials Project"}, {"formula": "BaTe", "space_group": "Fm-3m", "share_of_atoms": 0.333, "formation_energy_eV_per_atom": -2.114, "structure_is_from": "the Materials Project"}], "energy_above_that_mixture_meV_per_atom": 6}, "structure": {"cell": {"a": 4.794, "c": 11.76}, "sites": [["Ba", "1a", 0, 0, 0], ["Sr", "2d", "1/3", "2/3", 0.3389], ["Te", "1b", 0, 0, 0.5], ["Te", "2d", "1/3", "2/3", 0.8218]], "relaxed_in": "r²SCAN+rVV10", "before_relaxation": {"source": "a calculated one from the Open Quantum Materials Database", "space_group": "P-3m1", "cell": {"a": 4.831, "c": 11.843}, "sites": [["Ba", "1a", 0, 0, 0], ["Sr", "2d", "1/3", "2/3", 0.3391], ["Te", "1b", 0, 0, 0.5], ["Te", "2d", "1/3", "2/3", 0.8214]]}}, "notes_on_the_results": {"notes": ["Through its 6 Te, Ba shares edges with 6 Ba and 6 Sr, and corners with 6 Sr. Through its 6 Te, Sr shares edges with 3 Ba and 9 Sr, and corners with 3 Ba and 3 Sr (Sr–Te–Sr 180°).", "The relaxed crystal is itself among the listed phases, one from OQMD.", "No moments survive from a start with parallel spins.", "The band gap is indirect, from Γ to M. The least direct gap lies at M."]}, "run_times": {"relaxation_and_ground_state": ["The learned potential PET-MAD, first guess at the structure, which DFT may not use (6 atoms): 9 s on 4 vCPUs (AMD EPYC).", "r²SCAN+rVV10 single point, 2 runs (6 atoms): 6 s (36 k-points) and 9 s (50 k-points, spin-polarised) on 4 vCPUs (AMD EPYC).", "r²SCAN+rVV10 relaxation (6 atoms, 50 k-points, 5 steps): 13 s on 4 vCPUs (AMD EPYC).", "r²SCAN+rVV10 relaxation (6 atoms, 243 k-points, 3 steps): 9 s on 16 vCPUs (AMD EPYC).", "r²SCAN+rVV10 single point with band energies, 2 runs (6 atoms, 50 k-points): 12 s (bands at 20 k-points) and 13 s (bands at 52 k-points) on 4 vCPUs (AMD EPYC).", "r²SCAN+rVV10+SOC single point with band energies (6 atoms, 36 k-points, bands at 8 k-points): 22 s on 4 vCPUs (AMD EPYC).", "r²SCAN+rVV10+SOC single point with band energies (6 atoms, 36 k-points, with a search for the band edges over many further k-points): 9 s on 16 vCPUs (AMD EPYC).", "Together these used 10 vCPU-minutes."]}}